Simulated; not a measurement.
{"formula": "CsLi2OsCl8", "space_group": "P-1", "property": "refractive index and optical absorption", "method": {"name": "r²SCAN+rVV10 by independent particles, moved to HSE06's gap, without excitons, local fields, phonons or spin–orbit coupling", "program": "dft", "known_error": "We have no test on magnets, and in our tests on 54 other crystals with direct gaps over 1.2 eV, it missed the refractive index measured below the gap by 3% on average."}, "notes": ["In a magnet one shift for all transitions is crude, and those within an ion's own shell, which colour many such crystals, are missing. If p, d or f levels of Os form a band edge, spin–orbit coupling mixes them, which can brighten a weak or forbidden transition, though not one that parity forbids, and can shrink the spread between polarisations.", "Spin–orbit coupling, which is left out, may change the gap and this spectrum.", "The onsets share the error of HSE06's gap. In our one test on a magnet of a 4d or 5d metal HSE06's gap was about 2 eV wider than the measured one, and in 44 magnetic insulators of 3d metals it missed by 0.7 eV on average.", "The remaining notes are on the crystal's structure and ground state.", "Without a U, the gap in r²SCAN+rVV10 of a compound with moments on an open d shell can be several times too narrow.", "With spin–orbit coupling a gap in r²SCAN+rVV10 is usually too narrow, so it needn't be nearer the real one than the gap without.", "The magnetic orders were compared without spin–orbit coupling, which is strong on Os, and can change which is lowest.", "r²SCAN+rVV10 can choose the wrong magnetic order, or give one to a crystal that really has none."], "structure": {"cell": {"a": 6.18, "b": 6.476, "c": 7.909, "alpha": 75.5, "beta": 85.01, "gamma": 84.12}, "sites": [["Cs", "1a", 0, 0, 0], ["Li", "2i", 0.4679, 0.4731, 0.8326], ["Os", "1g", 0, 0.5, 0.5], ["Cl", "2i", 0.0771, 0.5415, 0.7717], ["Cl", "2i", 0.2105, 0.1825, 0.5447], ["Cl", "2i", 0.2978, 0.6868, 0.3728], ["Cl", "2i", 0.4685, 0.2237, 0.0958]], "relaxed_in": "r²SCAN+rVV10", "starting_structure": "a calculated one from the Alexandria database"}, "values": {"refractive_index_at_long_wavelengths": 2.08, "electronic_permittivity": 4.33, "refractive_index_at_589_nm": 2.14, "refractive_index_at_589_nm_by_polarisation": {"at 30° from c": 1.77, "at 42° from a": 2.16, "at 49° from b": 2.62}, "birefringence_at_long_wavelengths": 0.092, "birefringence_at_589_nm": 0.852, "abbe_number": null, "onset_of_direct_absorption_at_1_per_μm_eV": 1.67, "onset_above_band_gap_eV": 0.01, "onset_of_direct_absorption_at_10_per_μm_eV": 1.88, "direct_absorption_at_589_nm_per_μm": 19, "efficiency_of_an_ideal_solar_cell_0.5_μm_thick_by_direct_absorption_percent": 29.1}, "ground_state": {"method": "r²SCAN+rVV10", "program": "dft", "energy_above_hull_meV_per_atom": 81, "magnetic_order": "antiferromagnetic"}, "notes_on_the_results": {"notes": ["Every transition is moved up by 0.76 eV, which makes the least direct gap 1.66 eV, as in HSE06. That is also its band gap.", "The transition across r²SCAN+rVV10's least direct gap is weak: its Kane energy 2|p|²/m is 0.01 eV, as a mean over polarisations. No transition at that point up to 3.0 eV higher has a mean Kane energy of 1 eV.", "Some polarisation reaches 1 per μm at 1.66 eV, and at 1.78 eV all of them do, a spread of 0.12 eV. The first polarisation lies at 46° from a and the last at 34° from c, 64° apart.", "Up to 9 eV, the mean ε₂, smoothed by 0.1 eV, has peaks of 3.5 at 2.1 eV, 3.0 at 3.4 eV, 2.1 at 5.9 eV and 3.3 at 7.6 eV.", "Light of 589 nm lies above the direct gap, so the index there is the real part of a complex one, which we haven't tested and which can change fast with the wavelength. The mean index doesn't rise from 656 nm to 486, where it is 2.79 and 1.84, so it has no Abbe number.", "Sunlight (AM1.5G) offers 23.7 mA/cm² above the band gap of 1.66 eV, of which a film 500 nm thick on a mirror, with no reflection at its front, absorbs 23.2. With only the radiative loss of a perfect absorber with that gap, a film's efficiency would be 29.1%."]}, "run_times": {"this_property": ["HSE06 single point with band energies (24 atoms, 18 k-points, bands at 6 k-points, spin-polarised): 26 s on 32 vCPUs (AMD EPYC).", "r²SCAN+rVV10 single point with independent-particle optics (24 atoms, 72 k-points, 36-point k-mesh for the optics, 207 bands, k·p interpolation between the k-points, spin-polarised): 54 s on 16 vCPUs (AMD EPYC).", "r²SCAN+rVV10 single point with independent-particle optics (24 atoms, 72 k-points, 1 k-point for the optics, 46 empty bands, spin-polarised): 40 s on 16 vCPUs (AMD EPYC).", "Together these used 39 vCPU-minutes."]}}